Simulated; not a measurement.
{"material": "amorphous Si₇₅Al₂₅ oxynitride with 20% N", "nominal_atomic_percent": {"Al": 9.24, "N": 12.61, "O": 50.42, "Si": 27.73}, "how_its_cells_were_made": "The learned potential PET-MAD-S 1.6 cooled 6 melts of about 100 atoms (starting temperature 3700 to 4400 K) at 81 to 96 K/ps, with its pressure corrected to DFT's, to 45% of their starting temperature, and then to 300 K in a few ps. VASP, in r²SCAN+rVV10 without spin, then relaxed each glass's atoms and volume at 0 K. Springs kept the hot anions from pairing. So fast a quench leaves more disorder than a real glass has, and the composition may really crystallise or unmix.", "cells": 6, "density": {"method": "The volume that VASP's r²SCAN+rVV10 gave after the learned potential's quench.", "known_error": "It was 4% from the measured density (root mean square) in 45 oxide glasses and dense films.", "g_per_cm3": 2.47}, "thermal_conductivity": {"method": "Calculated by the harmonic theory of Allen and Feldman, in r²SCAN+rVV10 without spin, by our plane-wave PAW DFT code. That relaxed each cell's atoms again at its volume, to 0.003 eV/Å, and found its force constants by perturbation theory, at 500 eV and Γ. They were interpolated to 4×4×4 wavevectors, with the long-ranged forces of the Born charges. A mode's diffusivity sums its couplings to the others by the heat flux, and we gave that sum's delta function a Gaussian's standard deviation of 1.5 to 1.6 meV, which is four spacings of the lower half of the modes. The modes have Bose–Einstein statistics, and the structure is frozen at every temperature. Anharmonicity, the long free paths of sound waves, any electrons' heat and a film's interfaces are left out.", "known_error": "It usually reads low, and it failed its check on films. For about 55 bulk oxide glasses at room temperature, it gave a median 0.8 of the measured value, and 0.65 to 1.1 for eight in ten. About a quarter of those were measured as diffusivities, which we multiplied by our own heat capacities. For 19 oxide and nitride films the median was 0.8 too, but that range was 0.5 to 1.6, and it predicted the changes between one laboratory's films no better than assuming none. In–Zn and In–Ga–Zn oxides read 0.45 to 0.75, and no oxide of Hf or Zr could be checked. Other temperatures are nearly unchecked, and the cold values can be much lower still, as Si₃N₄'s was at 100 K.", "numerical_tests": "In tests on three to fourteen oxide cells each, other k-points, a higher cutoff or HSE06 moved the value at 300 K by under 2%. Twice the atoms moved Al₂O₃'s by 2%, and SiO₂'s by −1 ± 8%. VASP's force constants, with our own sum, agreed within 3% in two cells.", "at_300_k_w_per_m_k": 0.951, "its_standard_error_over_the_cells": 0.03, "by_cell_at_300_k_w_per_m_k": {"1": 0.888, "2": 0.943, "3": 0.95, "4": 0.851, "5": 1.04, "6": 1.04}, "thermal_diffusivity_at_300_k_mm2_per_s": 0.523, "by_temperature_w_per_m_k": {"100 K": 0.421, "150 K": 0.619, "200 K": 0.763, "250 K": 0.87, "300 K": 0.951, "400 K": 1.06, "500 K": 1.13, "600 K": 1.17}}, "minimum_thermal_conductivity": {"method": "Cahill and Pohl's formula, for comparison, with the speeds of sound from Voigt's averages of VASP's r²SCAN+rVV10 elastic constants. For those a learned potential proposed how the ions follow a strain.", "known_error": "For about 75 oxides and nitrides, the value at 300 K was a median 1.0 times the measured one, and 0.7 to 1.6 for eight in ten. Such cells' Young's moduli average about a fifth under the measured ones, so the speeds are probably a tenth low.", "longitudinal_and_transverse_speeds_km_per_s": [6.84, 4.02], "at_300_k_w_per_m_k": 1.2, "at_high_temperature_w_per_m_k": 1.5}, "thermodynamics": {"method": "Our harmonic sums over the same r²SCAN+rVV10 modes of our DFT code, at constant volume.", "known_error": "They weren't checked against measurements. They leave out anharmonicity, expansion, the glass transition and the configurational entropy.", "heat_capacity_j_per_g_k": {"100 K": 0.233, "150 K": 0.389, "200 K": 0.524, "250 K": 0.639, "300 K": 0.735, "400 K": 0.88, "500 K": 0.977, "600 K": 1.04}, "vibrational_entropy_at_300_k_j_per_k_and_mole_of_atoms": 13.0, "zero_point_energy_mev_per_atom": 103.0}, "vibrations": {"method": "Our sums over the same harmonic r²SCAN+rVV10 modes and Allen–Feldman diffusivities of our DFT code, with the cells pooled. A participation ratio is 1 where all atoms share a mode's energy equally.", "known_error": "They weren't checked against measurements. In four cells of various glasses, VASP's wavenumbers agreed within about 5 cm⁻¹ (root mean square). So small a cell describes the lowest band poorly, and overstates a localised mode's participation ratio.", "columns": ["per cent of the modes", "their mean diffusivity in mm²/s", "per cent of the conductivity at 300 K", "their mean participation ratio at Γ", "per cent of the infrared intensity at Γ, by the Born charges of every cell"], "by_wavenumber_per_cm": {"0 to 100": [3.8, 1.072, 12.9, 0.42, 0.1], "100 to 200": [10.7, 0.758, 25.1, 0.49, 0.5], "200 to 300": [12.6, 0.602, 21.8, 0.47, 1.5], "300 to 400": [13.5, 0.497, 17.2, 0.48, 4.6], "400 to 500": [11.0, 0.387, 9.6, 0.45, 7.9], "500 to 600": [7.6, 0.325, 4.6, 0.36, 5.6], "600 to 700": [7.3, 0.313, 3.5, 0.34, 7.4], "700 to 800": [7.6, 0.257, 2.3, 0.3, 8.8], "800 to 900": [6.9, 0.179, 1.2, 0.21, 12.9], "900 to 1000": [5.0, 0.141, 0.5, 0.13, 15.8], "1000 to 1100": [7.2, 0.212, 0.8, 0.18, 22.8], "1100 to 1200": [5.5, 0.267, 0.6, 0.16, 9.4], "1200 to 1300": [1.3, 0.136, 0.1, 0.05, 2.1], "1300 to 1400": [0.1, 0.046, 0.0, 0.02, 0.4]}}, "dielectric_response": {"method": "Perturbation theory in r²SCAN+rVV10 by our DFT code, on a shifted 2×2×2 mesh, with the ions' part from the harmonic modes at Γ. One soft mode can dominate that part in a cell, so these are medians over every cell.", "known_error": "These weren't themselves checked against measurements. In 356 oxide cells both constants were a median 2% above those of a method in VASP, whose static constant erred by about 25% against measured oxides. That one was 1.6 to 1.8 times too high for five of nine films with much La or Zr, and only 0.4 to 0.6 of the four highest measured constants, those of Nb₂O₅, SrTa₂O₆, LaLuO₃ and a bismuth borate.", "electronic_dielectric_constant": 2.53, "static_dielectric_constant": 5.12, "mean_born_charges_e": {"Al": 2.67, "N": -2.02, "O": -1.71, "Si": 3.14}}, "run_times": ["r²SCAN+rVV10 relaxation, perturbation theory with a field and Allen–Feldman sums in our DFT code, 6 runs (100 to 103 atoms): 297 to 500 s each on 16 vCPUs (AMD EPYC)."]}